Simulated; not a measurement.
{"formula": "K3Tl3HgBr8", "space_group": "R-3m", "property": "refractive index and optical absorption", "method": {"name": "r²SCAN+rVV10 by independent particles, moved to HSE06's gap, without excitons, local fields, phonons or spin–orbit coupling", "program": "dft", "known_error": "In our tests on 54 crystals with direct gaps over 1.2 eV, it missed the refractive index measured below the gap by 3% on average, while Abbe numbers were about a quarter too high, and absorption near the edge was often only half the measured."}, "notes": ["If p, d or f levels of Tl and Hg form a band edge, spin–orbit coupling mixes them, which can brighten a weak or forbidden transition, though not one that parity forbids, and can shrink the spread between polarisations.", "The onsets share the error of HSE06's gap. In our tests on 150 semiconductors to which it gave 1 to 4 eV, HSE06 missed the measured gap by 0.3 eV on average, and was up to about 1 eV too narrow in ionic ones.", "In our tests on five halides of Tl or Pb, HSE06's gap with the coupling was 0.4 to 1.0 eV narrower than the measured one.", "Coordinates of k are in the reciprocal axes of the conventional cell.", "The remaining notes are on the crystal's structure and ground state.", "Without spin–orbit coupling, the gap in r²SCAN+rVV10 of a halide of Tl or Pb is typically about 10% too narrow."], "values": {"refractive_index_at_long_wavelengths": 1.88, "electronic_permittivity": 3.52, "refractive_index_at_589_nm": 1.94, "refractive_index_at_589_nm_by_polarisation": {"across c": 1.92, "along c": 1.97}, "birefringence_at_long_wavelengths": 0.041, "birefringence_at_589_nm": 0.05, "abbe_number": 19, "onset_of_direct_absorption_at_1_per_μm_eV": 3.36, "onset_above_band_gap_eV": 0.36, "onset_of_direct_absorption_at_10_per_μm_eV": 4.41, "direct_absorption_at_589_nm_per_μm": 0, "efficiency_of_an_ideal_solar_cell_0.5_μm_thick_by_direct_absorption_percent": 1.5}, "structure": {"cell": {"a": 9.161, "c": 22.914}, "sites": [["K", "9d", 0.5, 0, 0.5], ["Tl", "9e", 0.5, 0, 0], ["Hg", "3b", 0, 0, 0.5], ["Br", "6c", 0, 0, 0.2474], ["Br", "18h", 0.1469, 0.8531, 0.5719]], "relaxed_in": "r²SCAN+rVV10", "starting_structure": "a calculated one from the Alexandria database"}, "ground_state": {"method": "r²SCAN+rVV10", "program": "dft", "energy_above_hull_meV_per_atom": 49, "magnetic_order": "none"}, "notes_on_the_results": {"notes": ["Every transition is moved up by 0.64 eV, which makes the least direct gap 3.25 eV, as in HSE06. The band gap in HSE06 is 3.00 eV, and without phonons nothing is absorbed between the two.", "The transition across r²SCAN+rVV10's least direct gap, at the zone-boundary point k = (0, 0, 1.5), is weak: its Kane energy 2|p|²/m is 0.20 eV, as a mean over polarisations (0.00 across c and 0.60 along c). The first transition at that point whose mean Kane energy is 1 eV or more lies 1.35 eV higher.", "Some polarisation reaches 1 per μm at 3.28 eV, and at 3.46 eV all of them do, a spread of 0.19 eV. By axis, it is first reached at 3.46 eV across c and 3.28 eV along c.", "Up to 10 eV, the mean ε₂, smoothed by 0.1 eV, has 5 peaks, of which the lowest in energy and the most prominent are 0.39 at 3.5 eV, 5.8 at 5.7 eV, 5.4 at 6.8 eV and 4.0 at 9.0 eV.", "Sunlight (AM1.5G) offers 1.9 mA/cm² above the band gap of 3.00 eV, of which a film 500 nm thick on a mirror, with no reflection at its front, absorbs 0.6 by direct transitions. With only the radiative loss of a perfect absorber with that gap, a film's efficiency would be 1.5%."]}, "run_times": {"this_property": ["HSE06 single point with band energies (15 atoms, 16 k-points, bands at 2 k-points): 31 s on 16 vCPUs (Intel Xeon).", "r²SCAN+rVV10 single point with independent-particle optics (15 atoms, 3×3×3 k-mesh, 165 bands, k·p interpolation between the k-points): 76 s on 4 vCPUs (Intel Xeon).", "r²SCAN+rVV10 single point with independent-particle optics (15 atoms, 3×3×3 k-mesh, 1 k-point for the optics, 38 empty bands): 51 s on 4 vCPUs (Intel Xeon).", "Together these used 17 vCPU-minutes."]}}